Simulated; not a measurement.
{"formula": "Rb3Ho3US8", "space_group": "R-3m", "property": "band gap", "method": {"name": "HSE06, without phonons or spin–orbit coupling", "program": "our DFT code", "known_error": "We have no test on such magnets, and in our tests on four magnetic dioxides of actinides HSE06 missed the measured gap by 0.3 eV on average."}, "notes": ["Whether the gap is direct is judged in the zone of the magnetic cell, which is twice as large as the crystal's primitive cell and folds its bands.", "Real 4f levels can lie within the gap, and absorb light below it.", "HSE06 with spin–orbit coupling isn't set up here for magnets.", "Spin–orbit coupling, which is left out, splits a partly filled f shell, and may change this gap markedly.", "The remaining notes are on the crystal's structure and ground state.", "Ho is calculated as trivalent, with its 4f electrons held in the core, so their moment and levels are left out. Its PAW file is pslibrary's, regenerated with an added f projector that was set by agreement with VASP.", "A partly filled 5f shell has several states in r²SCAN, and a calculation can end in one that is up to 0.1 eV per atom above the lowest, with another gap and another ranking of the magnetic orders.", "The ground state's moments on uranium are the spins alone, without the orbital moments that spin–orbit coupling brings. The real moments on uranium, and their order, may be quite different, or they may vanish.", "r²SCAN puts the filled 5f levels of uranium too high and the empty ones too low, so the real gap may be much wider than r²SCAN's.", "r²SCAN+rVV10 can choose the wrong magnetic order, or give one to a crystal that really has none."], "values": {"band_gap_eV": 2.75, "gap_type": "direct", "least_direct_gap_eV": 2.75, "band_gap_with_spin_orbit_eV": null}, "structure": {"cell": {"a": 7.985, "c": 23.14}, "sites": [["Rb", "9d", 0.5, 0, 0.5], ["Ho", "9e", 0.5, 0, 0], ["U", "3a", 0, 0, 0], ["S", "6c", 0, 0, 0.2699], ["S", "18h", 0.1659, 0.8341, 0.0634]], "relaxed_in": "r²SCAN+rVV10", "starting_structure": "a calculated one from the Alexandria database"}, "ground_state": {"method": "r²SCAN+rVV10", "program": "our DFT code", "energy_above_hull_meV_per_atom": 9, "band_gap_eV": 0.8, "magnetic_order_without_4f_moments": "antiferromagnetic"}, "run_times": {"this_property": ["Our DFT code, HSE06 single point with band energies, with its SCF unconverged (30 atoms, 12 k-points, bands at 7 k-points, spin-polarised): 2.9 min on 32 vCPUs (Intel Xeon).", "Our DFT code, HSE06 single point with band energies, 2 runs (30 atoms, 12 k-points, bands at 7 k-points, spin-polarised): 46 to 56 min each on 32 vCPUs (Intel Xeon).", "Our DFT code, PBEsol+U single point, with its SCF unconverged (30 atoms, 4 k-points, spin-polarised): 8.8 min on 4 vCPUs (Intel Xeon).", "Our DFT code, PBEsol+U single point, 2 runs (30 atoms, 4 k-points, spin-polarised): 81 s to 13 min each on 4 vCPUs (Intel Xeon).", "Our DFT code, PBEsol+U search for the lowest filling of the orbitals (30 atoms, 4 k-points, spin-polarised, light settings): 17 min on 4 vCPUs (Intel Xeon).", "Together these used 58 vCPU-hours."]}}